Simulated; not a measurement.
{"defect": "interstitial H", "place": "2.8 Å into the amorphous SiO₂ from interface 2, orthorhombic HfO₂(100) over amorphous SiO₂", "stack": "orthorhombic HfO₂(100) on amorphous SiO₂", "series": ["interstitial H in a stack of orthorhombic HfO₂(100) on amorphous SiO₂, by its depth at interface 2, orthorhombic HfO₂(100) over amorphous SiO₂"], "model": "The clean cell has 261 atoms and is 11.3 × 11.3 Å in the plane. It repeats 13 Å of orthorhombic HfO₂ and 13 Å of amorphous SiO₂, with no vacuum. The periodic stack has 13 Å of orthorhombic HfO₂(100), at its own lattice, and 13 Å of amorphous SiO₂, with two abrupt interfaces and no hydrogen. The crystal's longest axis is normal to the interfaces, so it is polarised along them, and not across them. The glass was melted and quenched between the crystal's faces, with springs to keep the crystal whole, on the learned potential NEP89, and then annealed on the learned potential PET-MAD, while a restraint kept the layers from polarising along the normal. This one was chosen from 8 that r²SCAN relaxed, by their energies, gaps, built-in fields and odd coordinations. r²SCAN aged it by keeping whichever of 210 local disturbances lowered it, and relaxed its atoms and its period. It is one model of many possible local structures.", "method": "Plane-wave PAW DFT in our DFT code, with waves that fade out about a cutoff of 510 eV and end at 561, the one k-point (¼, ¼, ¼) and 0.01 eV of Gaussian smearing. The meta-GGA r²SCAN and the screened hybrid HSE06 each relaxed all the atoms, at a fixed lattice. The learned potential PET-MAD, which knows no charge, relaxed 70 starts near this site and proposed 18 forms. Rough neutral single points, and then the relaxed states' orbitals, suggested which charges could be stable with the Fermi level between about -0.5 and 7.0 eV on HSE06's scale below. No charge past ±4 was tried, nor past ±2 in a cell that differs from the clean one only by an O atom or an added H. r²SCAN relaxed the likeliest forms, and some that were built by rule, with the charge +1, 0 or −1. In each charge that it held, it also relaxed any new form among the lowest two that another learned potential found from those forms and 32 or more distortions. That search had two rounds, whose starts and forms are counted together, repeats included. The second had more and other distortions, and handed up to twice as many forms to r²SCAN. HSE06 relaxed the lowest of them and further starts, with the charge +1, 0 or −1. Each charge's lowest state was then solved again, in every functional, with a free spin and a search for lower electronic states. A charge counts only if it stays at the defect. Its periodic images are removed by this study's own solution of Komsa and Pasquarello's model, with a Gaussian charge and a fitted dipole between layers of calculated permittivity, lined up at the far atoms. As a check, HSE06 relaxed each state again in a cell of twice the area, without that search. A layer's band edges are calculated apart, in the same functional on a k-mesh, and lined up by the potential at its inner atoms. They are the bulk material's, and lack a thin layer's confinement, though a monolayer's are those of the lone sheet. A crystal's have r²SCAN's shift from spin–orbit coupling, which nothing else has, and a glass's lie in the tails of its bands. No energy has vibrations or temperature.", "known_errors": "Against 10 measured levels of dangling bonds at Si and SiC under SiO₂, HSE06 was 0.58 eV off on average (28% of the gap). That failed our check, as it did no better between like cases than predicting no change. On Si its +1/0 levels were on average 0.31 eV too low (28%), and its 0/−1 levels 0.13 eV too high (12%). On SiC those of a C adatom over a second-layer C, which may not be the measured centre, were 2.01 eV too high (62%). Against 46 measured levels of main-group defects in bulk crystals, placed in the middle of such stacks' channels, HSE06 gave a value for 43, and was 0.13 eV off on average (7% of the gap). That missed our marks, but beat predicting no change between like cases. Against 24 measured levels of transition metals placed likewise, HSE06 was 0.18 eV off on average (13% of the gap). That passed our check. Against 9 measured levels in insulators, which are less surely assigned, HSE06 gave a value for 7, and was 0.54 eV off on average (8% of the insulator's calculated gap), mostly too low. That missed our marks, but beat predicting no change between like cases. Against 36 measured valence offsets at insulators, HSE06 was 0.73 eV off on average (36% of their size), mostly too low. That missed our marks, but beat predicting no change between like cases. HSE06's isotropic hyperfine couplings were a median of 22% from 9 measured ones. That missed our marks, but beat predicting no change between like cases. This stack's HSE06 barrier for holes from orthorhombic HfO₂ into amorphous SiO₂, as a mean over its interfaces, is 0.52 eV (52%) under the median of 2 laboratories' measurements. A 4×4 k-mesh moved r²SCAN's formation energies of seven defects by up to 0.03 eV (about 1%) in a stack on Si that is 12 Å wide, and a Si vacancy's by 0.18 eV (about 5%) in one of 11 Å. The search for forms had one round unless the method says two, and it can miss a lower one, above all in a glass. After one round, a harder search put some charge over 0.1 eV lower in r²SCAN in 18 of 70 random defects, by 0.55 eV on average (19% of those formation energies) and up to 1.3. After two, a third round did so in 8 of 50 others, by 0.47 eV on average (23% of those formation energies) and up to 1.0. A state with fewer than two unpaired electrons had our DFT code's light search for lower electronic states, and its standard one lowered none of 180 such states. In 139 defects, VASP's r²SCAN levels on the same structures differed by 0.02 eV on average (0.8% of the first layer's HSE06 gap).", "notes": ["In charge 0 the atoms ended in different forms in HSE06 and r²SCAN, so part of their difference is one of structure.", "The defect may have further levels in its own layer's wider gap, since a charge whose orbital lies in the bands of orthorhombic HfO₂ can't be kept on it here.", "In charge +1 it lies 1.4 Å into the amorphous SiO₂ from interface 2, orthorhombic HfO₂(100) over amorphous SiO₂.", "In charge −1 it lies 0.4 Å into the amorphous SiO₂ from interface 2, orthorhombic HfO₂(100) over amorphous SiO₂.", "At a level outside the gap of orthorhombic HfO₂, one of the two charges would in time give its carrier to those bands. It stays at the defect here, since this thin cell's gap is wider or its own atoms hold it."], "conventions": "Edges, levels and orbitals count from each functional's own valence edge of orthorhombic HfO₂, where that layer comes nearest to the defect. A formation energy has the Fermi level there, and exchanges atoms with H₂ molecules. Atoms keep their numbers in the clean stack. The near atoms' places count from the defect's centre, with z across the layers. Each is at its periodic image nearest that, so a bond may cross the cell's edge. An IAO charge is an atom's charge in our DFT code's intrinsic atomic orbitals. A distortion includes any shift of whole layers against each other, which so small a cell can exaggerate.", "band_edges_eV": {"HSE06": {"orthorhombic HfO₂": {"valence": 0.0, "conduction": 6.03}, "amorphous SiO₂": {"valence": -0.47, "conduction": 7.01}}, "HISS": {"orthorhombic HfO₂": {"valence": 0.0, "conduction": 6.91}, "amorphous SiO₂": {"valence": -0.5, "conduction": 8.04}}, "TASK": {"orthorhombic HfO₂": {"valence": 0.0, "conduction": 5.81}, "amorphous SiO₂": {"valence": -0.45, "conduction": 8.04}}, "r²SCAN": {"orthorhombic HfO₂": {"valence": 0.0, "conduction": 4.89}, "amorphous SiO₂": {"valence": -0.39, "conduction": 5.97}}, "G₀W₀ from HSE06, in the bulk crystal, on HSE06's scale, with no like correction to the defect's levels": {"known_error": "G₀W₀'s edges aren't shown to be better than the hybrids'. It has no vertex terms or vibrations, its gap of Si is 1.41 eV, or 26% over the 1.12 measured at room temperature, and a start from r²SCAN made seven crystals' gaps 6 to 15% narrower.", "orthorhombic HfO₂": {"valence": -0.82, "conduction": 6.08}}}, "lowest held charges as the Fermi level rises through the gap of orthorhombic HfO₂": {"HSE06": ["+1", "−1"], "HISS": ["+1", "−1"], "TASK": ["+1", "−1"], "r²SCAN": ["+1", "−1"]}, "charge_transition_levels": [{"charges": "+1/0", "eV": {"TASK": 5.44}, "against orthorhombic HfO₂": {"over the conduction edge": ["HSE06", "HISS", "r²SCAN"], "in the gap": ["TASK"]}, "in_HSE06": {"both_charges_can_be_the_lowest": false, "mass_weighted_distortion_angstrom_root_u": 6.8, "note": "The two charges differ in their bonds, so the distortion and any relaxation energy include that rebonding, which may have a barrier.", "from the edges of orthorhombic HfO₂, eV": {"under_conduction": -0.25}, "from the edges of amorphous SiO₂, eV": {"over_valence": 6.75, "under_conduction": 0.73}, "eV in a cell of twice the area": 6.27}}, {"charges": "+1/−1", "eV": {"HSE06": 4.33, "HISS": 5.02, "TASK": 3.76, "r²SCAN": 3.49}, "against orthorhombic HfO₂": {"in the gap": ["HSE06", "HISS", "TASK", "r²SCAN"]}, "in_HSE06": {"both_charges_can_be_the_lowest": true, "mass_weighted_distortion_angstrom_root_u": 6.9, "note": "The two charges differ in their bonds, so the distortion and any relaxation energy include that rebonding, which may have a barrier.", "from the edges of orthorhombic HfO₂, eV": {"over_valence": 4.33, "under_conduction": 1.7}, "from the edges of amorphous SiO₂, eV": {"over_valence": 4.79, "under_conduction": 2.68}, "eV in a cell of twice the area": 4.31}}, {"charges": "0/−1", "against orthorhombic HfO₂": {"in the gap": ["HSE06", "HISS", "TASK", "r²SCAN"]}, "in_HSE06": {"both_charges_can_be_the_lowest": false, "mass_weighted_distortion_angstrom_root_u": 5.3, "note": "The two charges differ in their bonds, so the distortion and any relaxation energy include that rebonding, which may have a barrier.", "from the edges of orthorhombic HfO₂, eV": {"under_conduction": 3.66}, "from the edges of amorphous SiO₂, eV": {"over_valence": 2.84, "under_conduction": 4.63}, "eV in a cell of twice the area": 2.36}}], "charge_states": [{"charge": "+1", "formation_energy_eV": {"HSE06": -4.01, "HISS": -4.72}, "in_HSE06": {"net_spin_moment_mu_B": 0, "atoms": [{"atom": "H262", "bonds_angstrom": {"O208": 0.964}, "iao_charge": 0.43}], "new_bonds_angstrom": {"O208–H262": 0.96}, "largest_move_of_a_host_atom_angstrom": {"within 5 Å": 0.18, "beyond": 0.12}, "included_correction_for_periodic_images_eV": 0.09, "near_atoms_angstrom": {"O212": [1.18, -2.89, 0.62], "O144": [0.47, -1.66, 2.79], "O258": [-1.06, 3.08, 0.71], "O221": [-1.23, 2.53, -1.8], "O252": [-3.02, -1.41, 0.68], "O231": [-1.36, 0.27], "O228": [0.87, 1.66, -2.92], "O249": [1.98, 0.6, 2.84], "O142": [3.28, 1.25, 0.6], "Si173": [-0.71, 1.74, -3.08], "O201": [-1.95, -0.77, 3.04], "O131": [3.15, -1.72, -0.98], "Si184": [-1.92, -0.64], "Si163": [2.53, -3.03, -0.25], "O204": [2.6, -0.27, -2.97], "Si171": [0.98, -3.2, 2.21], "H262": [-5.24, 2.76, 1.38], "O208": [5.57, 3.49, 1.83]}}, "change of HSE06's formation energy in a cell of twice the area, eV": 0.01, "higher_forms_without_the_electronic_search": {"r²SCAN": [{"eV_higher": 1.2, "net_spin_moment_mu_B": 0, "new_bonds_angstrom": {"O124–H262": 0.98}, "broken_bonds_angstrom": {"Hf11–O124": 3.04}}, {"eV_higher": 2.17, "net_spin_moment_mu_B": 0, "new_bonds_angstrom": {"O221–H262": 0.97}}, {"eV_higher": 2.22, "net_spin_moment_mu_B": 0, "new_bonds_angstrom": {"O258–H262": 0.97}}]}}, {"charge": "0", "in_HSE06": {"net_spin_moment_mu_B": 1, "atoms": [{"atom": "H262", "bonds_angstrom": {}, "iao_charge": 0.01}], "largest_move_of_a_host_atom_angstrom": {"within 5 Å": 0.02, "beyond": 0.02}, "hirshfeld_spins": {"H262": 0.9}, "hyperfine_couplings_MHz": [{"atom": "H262", "isotope": "H-1", "isotropic": 1452.8, "principal_values": [1452.4, 1452.8, 1453.3]}, {"atom": "O212", "isotope": "O-17", "isotropic": -2.6, "principal_values": [-4.1, -1.9, -1.8]}, {"atom": "O221", "isotope": "O-17", "isotropic": -1.0, "principal_values": [-0.4, -0.4]}, {"atom": "Si173", "isotope": "Si-29", "isotropic": 0.1, "principal_values": [-0.5, 0.5, 0.5]}], "localised_orbitals": [{"eV": 0.13, "spin": "up", "filling": 1.0, "share_on_the_near_atoms": 0.58, "largest_shares": {"H262": 0.45, "O144": 0.09}}], "included_correction_for_periodic_images_eV": 0.0, "near_atoms_angstrom": {"H262": [0.0, 0.0, 0.0], "O212": [1.15, -2.88, 0.62], "O144": [0.44, -1.66, 2.8], "O258": [-1.07, 3.09, 0.72], "O221": [-1.17, 2.57, -1.8], "O252": [-3.05, -1.41, 0.68], "O231": [-1.44, 0.31, -3.16], "O249": [1.96, 0.59, 2.83], "O228": [0.83, 1.63, -3.05], "O142": [3.3, 1.25, 0.61], "Si173": [-0.74, 1.76, -3.1], "O131": [3.12, -1.72, -0.97], "O201": [-1.97, -0.78, 3.05], "Si184": [-1.92, -0.64], "Si163": [2.5, -3.03, -0.23], "O204": [2.57, -0.29, -2.97], "Si171": [0.94, -3.2, 2.21]}}, "change of HSE06's formation energy in a cell of twice the area, eV": 0.0, "higher_forms_without_the_electronic_search": {"r²SCAN": [{"eV_higher": 0.04, "net_spin_moment_mu_B": 1}, {"eV_higher": 1.42, "net_spin_moment_mu_B": 1, "new_bonds_angstrom": {"O258–H262": 0.96}, "broken_bonds_angstrom": {"Si184–O258": 2.72}}]}}, {"charge": "−1", "formation_energy_eV": {"HSE06": 4.64, "HISS": 5.32, "r²SCAN": 3.8}, "in_HSE06": {"net_spin_moment_mu_B": 0, "atoms": [{"atom": "H262", "bonds_angstrom": {"Si174": 1.637, "Hf2": 2.115}, "bond_angles_degrees": [100.8], "iao_charge": -0.28}, {"atom": "Hf2", "bonds_angstrom": {"O261": 2.019, "O124": 2.039, "O112": 2.043, "H262": 2.115, "O201": 2.153, "O110": 2.232, "O188": 2.271}, "iao_charge": 1.54}, {"atom": "O99", "bonds_angstrom": {"Hf18": 2.053, "Hf7": 2.131, "Hf11": 2.149}, "bond_angles_degrees": [105.2, 125.9, 128.9], "iao_charge": -0.79, "iao_charge_in_the_clean_stack": -0.81}], "new_bonds_angstrom": {"Hf2–H262": 2.11, "Si174–H262": 1.64}, "largest_move_of_a_host_atom_angstrom": {"within 5 Å": 0.34, "beyond": 0.08}, "localised_orbitals": [{"eV": 0.69, "spin": "both", "filling": 1.0, "share_on_the_near_atoms": 0.86, "largest_shares": {"H262": 0.41, "O258": 0.1, "O261": 0.1, "O223": 0.08}}], "included_correction_for_periodic_images_eV": 0.05, "near_atoms_angstrom": {"H262": [-0.95, 1.68, 2.41], "O212": [1.14, -2.88, 0.63], "O144": [0.44, -1.69, 2.81], "O221": [-1.22, 2.56, -1.81], "O252": [-3.02, -1.44, 0.68], "O258": [-1.07, 3.18, 0.68], "O249": [1.98, 0.55, 2.83], "O231": [-1.44, 0.31, -3.19], "O228": [0.82, 1.63, -3.04], "O142": [3.3, 1.24, 0.61], "Si173": [-0.76, 1.77, -3.1], "O131": [3.1, -1.7, -0.97], "O201": [-1.98, -0.82, 3.08], "Si163": [2.49, -3.02, -0.23], "Si184": [-1.93, 3.37, -0.64], "O204": [2.57, -0.28, -2.99], "Si171": [0.93, -3.23, 2.22], "Si174": [-1.25, 3.29], "Hf2": [-2.35, 1.14, 3.9], "O188": [-4.01, 0.43, 2.52], "O124": [-0.46, 1.03, 4.65], "Hf7": [-1.0, -2.28, 4.2], "O261": [-2.76, 2.84, 2.9], "O99": [-1.68, -1.12, 5.85], "O112": [-3.81, 0.42, 5.13], "Hf11": [0.03, 0.01, 6.49], "O110": [-2.65, 2.69, 5.47], "Hf18": [-3.54, -1.07, 6.72]}}, "change of HSE06's formation energy in a cell of twice the area, eV": -0.02, "higher_forms_without_the_electronic_search": {"r²SCAN": [{"eV_higher": 0.3, "net_spin_moment_mu_B": 0, "new_bonds_angstrom": {"Si170–H262": 1.46}, "broken_bonds_angstrom": {"Si170–O248": 3.14}}, {"eV_higher": 0.65, "net_spin_moment_mu_B": 0, "new_bonds_angstrom": {"Hf2–H262": 2.22, "Si158–H262": 1.65}, "broken_bonds_angstrom": {"Hf2–O99": 3.18, "Hf3–O93": 3.0}}, {"eV_higher": 0.96, "net_spin_moment_mu_B": 0, "new_bonds_angstrom": {"Hf2–O258": 2.25, "O258–H262": 0.96}, "broken_bonds_angstrom": {"Hf2–O99": 3.12, "Si184–O258": 3.03}}, {"eV_higher": 1.38, "net_spin_moment_mu_B": 0, "new_bonds_angstrom": {"Si160–H262": 1.51}}, {"eV_higher": 1.42, "net_spin_moment_mu_B": 0, "new_bonds_angstrom": {"Si184–H262": 1.49}}]}}], "agreement_of_the_functionals": {"formation_energies_of_one_sign": "3 of 3"}, "levels_in_a_second_code_eV": {"about": "Single points in VASP 6.6.1, at 600 eV in r²SCAN and 450 eV in HSE06, on the same structures, in the lowest of the spins tried and with no test of where the charge lies, with the same correction, and lined up with our DFT code's band edges by the middle of the clean cell's gap.", "r²SCAN": {"+1/0": 5.36, "+1/−1": 3.48}}, "run_times": ["r²SCAN relaxation in our DFT code (261 atoms): 95 s on 16 vCPUs (AMD EPYC).", "search of the defect's forms with the learned potential PET-MAD, 2 runs (262 atoms): 347 to 675 s each on 16 vCPUs (AMD EPYC, Intel Xeon).", "r²SCAN single point with a search for lower states in our DFT code (261 atoms): 261 s on 16 vCPUs (AMD EPYC).", "r²SCAN rough single points on the proposed forms in our DFT code, 5 runs (262 atoms): 117 to 449 s each on 16 vCPUs (AMD EPYC, AMD EPYC 9755, Intel Xeon).", "r²SCAN relaxation in our DFT code, 28 runs (262 atoms): 14 to 53 s each on one H100.", "relaxations with a learned potential, and not DFT, 6 runs (262 atoms): 8 to 22 s each on one shared H100.", "r²SCAN single point with a search for lower states in our DFT code, 5 runs (262 atoms): 17 to 19 s each on one H100.", "HSE06 relaxation in our DFT code (261 atoms): 481 s on 32 vCPUs (AMD EPYC).", "HSE06 single point with a search for lower states in our DFT code (261 atoms): 63 s on one H200.", "HSE06 relaxation in our DFT code, 7 runs (262 to 523 atoms): 21 to 119 s each on one H100.", "HSE06 single point with a search for lower states in our DFT code, 5 runs (262 atoms): 57 to 146 s each on one H100.", "HISS single point with a search for lower states in our DFT code, 3 runs (262 atoms): 72 to 78 s each on one H100.", "HISS single point with a search for lower states in our DFT code (261 atoms): 75 s on one H200.", "TASK single point with a search for lower states in our DFT code, 3 runs (262 atoms): 18 to 19 s each on one H100.", "TASK single point with a search for lower states in our DFT code (261 atoms): 414 s on 16 vCPUs (AMD EPYC).", "HSE06 relaxation in our DFT code (522 atoms): 42 s on one H200."]}